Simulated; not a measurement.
{"formula": "C28H20CoN8O12", "space_group": "C2", "property": "magnetic ground state among collinear orders", "method": {"name": "r²SCAN+rVV10", "program": "dft", "known_error": "On insulators without a U in our tests, it told rightly whether a magnet has a net moment or is an antiferromagnet in 124 of 135, missed measured ordered moments by 0.4 μB on average, and gave an order to 9 of 22 that really have none. Its competing phases and elements may have used any of our builds. Put on one zero, their energies agreed within 0.13 meV per atom in nine of ten, but about one magnetic run in fifty ended in another state."}, "notes": ["The moments are spins alone, and a site's is that within a sphere whose radius is about 0.4 of its atom's shortest bond.", "A label such as O1 counts that element's sites, in the structure's order.", "Without a U, the gap in r²SCAN+rVV10 of a compound with moments on an open d shell can be several times too narrow."], "caution": "Some of these results are doubtful; see the notes after them.", "values": {"magnetic_order": "ferromagnetic", "kind_of_order_is_decided_in_this_method": false, "net_moment_μB_per_formula_unit": 3.0, "magnetisation_T": 0.05, "site_moments_μB": {"Co": 2.53, "O1": 0.04, "O2": 0.03}, "list_of_orders": [{"order": "spins opposed in all of the Co–Co pairs at 6.30 Å, none at 10.77 Å and half at 11.18 Å", "energy_meV_per_magnetic_atom": -0.1}, {"order": "spins opposed in all of the Co–Co pairs at 6.30 Å, all at 10.77 Å and half at 11.18 Å", "energy_meV_per_magnetic_atom": -0.1}, {"order": "spins opposed in none of the Co–Co pairs at 6.30 Å, all at 10.77 Å and none at 11.18 Å", "energy_meV_per_magnetic_atom": 0.0}, {"order": "spins opposed in none of the Co–Co pairs at 6.30 Å, none at 10.77 Å and all at 11.18 Å", "energy_meV_per_magnetic_atom": 0.0}, {"order": "parallel spins", "energy_meV_per_magnetic_atom": 0}]}, "structure": {"cell": {"a": 21.456, "b": 6.297, "c": 10.77, "beta": 104.29}, "sites": [["Co", "2a", 0, -0.0039, 0], ["C", "4c", 0.0176, 0.4742, 0.4536], ["C", "4c", 0.0172, 0.8545, 0.4534], ["C", "4c", 0.0353, 0.6638, 0.4061], ["C", "4c", 0.0377, 0.3728, 0.1568], ["C", "4c", 0.0724, 0.6744, 0.3041], ["C", "4c", 0.0821, 0.812, 0.9138], ["C", "4c", 0.1228, 0.1754, 0.1966], ["C", "4c", 0.1363, 0.3463, 0.2769], ["C", "4c", 0.1257, 0.6956, 0.8493], ["C", "4c", 0.1385, 0.7858, 0.7404], ["C", "4c", 0.1521, 0.4997, 0.8933], ["C", "4c", 0.1775, 0.6786, 0.6767], ["C", "4c", 0.191, 0.3984, 0.8259], ["C", "4c", 0.2046, 0.4823, 0.7164], ["O", "4c", 0.055, 0.9787, 0.8616], ["O", "4c", 0.0705, 0.7393, 0.0149], ["O", "4c", 0.1676, 0.9557, 0.5331], ["O", "4c", 0.2047, 0.1151, 0.9659], ["O", "4c", 0.2204, 0.6771, 0.5], ["O", "4c", 0.241, 0.6156, 0.1791], ["N", "4c", 0.0609, 0.1939, 0.122], ["N", "4c", 0.0818, 0.4704, 0.2493], ["N", "4c", 0.1896, 0.7784, 0.5621], ["N", "4c", 0.2204, 0.1948, 0.8745], ["H", "4c", 0.0094, 0.4375, 0.8847], ["H", "4c", 0.0312, 0.3249, 0.4178], ["H", "4c", 0.0304, 1.0027, 0.4157], ["H", "4c", 0.0469, 0.7768, 0.2263], ["H", "4c", 0.1196, 0.7466, 0.3404], ["H", "4c", 0.1175, 0.9372, 0.706], ["H", "4c", 0.1527, 0.0419, 0.1866], ["H", "4c", 0.1433, 0.4286, 0.9789], ["H", "4c", 0.1783, 0.3925, 0.3492], ["H", "4c", 0.2344, 0.399, 0.6646]], "relaxed_in": "r²SCAN+rVV10", "starting_structure": "a measured one from the Crystallography Open Database"}, "ground_state": {"method": "r²SCAN+rVV10", "program": "dft", "energy_above_hull_meV_per_atom": 407}, "notes_on_the_results": {"notes": ["By their coarse meshes of k-points, the list's energies can be several meV off.", "The lowest orders that were compared lie within 1 meV per magnetic atom of each other, so in this method the crystal would order only below about 10 K, if at all, unless other pairs of spins couple more strongly.", "Its volume ends 8% smaller than in the measured structure from which it began. The calculation leaves out thermal and zero-point expansion.", "The magnetic order is undecided, since the lowest states are too close to rank with confidence. One of them has opposed spins and no net moment, and the values are for another.", "No state is clearly lower than this one, of those found from 11 collinear starts. The list's distances and energies, per Co, are from rougher runs with fewer k-points, on the structure relaxed from parallel spins. With the full k-points, and relaxed only where that promised a gain, the best other state lies 0.1 meV per Co lower. That is so slight that parallel spins are shown by convention. The list leaves out further states, from 0.0 up.", "Other spin states of Co were relaxed from the one that is given, of a net 3 μB per Co, with any net moment held. They kept its symmetry, so another distortion could lower them. The state of 1 μB lies 443 meV per Co higher."]}}